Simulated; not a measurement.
{"formula": "ZnGa2Te4", "space_group": "P-42m", "property": "orbital make-up of the electronic states", "method": {"name": "r²SCAN+rVV10, with Löwdin's projections of the states", "program": "our DFT code", "known_error": "In our tests on 61 crystals, our DFT code and VASP agreed within 0.05 eV on a centre and 1 point on a share nine times in ten, but another choice of orbitals often changes a share by 10 to 60% of itself, and typically moves a centre by 0.1 eV, or by 0.3 for an early metal's d and 0.7 for a metal's p."}, "notes": ["Our DFT code projects the states on free atoms' orbitals, made orthogonal by Löwdin's method, and our own script averages over energy, so counts and shares are approximate.", "A shell's centre is the mean energy of the middle 80% of its filled states, over all its element's atoms, and its marks are the means around their 10% and 90% points. Its count includes its share of the bonds, so a formally empty shell has one too.", "In our tests against measurement (in arXiv:1505.05245 and arXiv:2007.11150), r²SCAN put the d states of Zn and Cd 1.6 to 3.2 eV too high.", "Energies are from the valence-band top, and states are counted down to −17 eV. A shell may have gaps between its marks, so its centre is a mean and needn't be a level. Weight in a distant band can pull a mark far out, and the centre too.", "The shares of the highest filled and the lowest empty state are means over any states that are degenerate with them. Those within 0.3 eV can differ, since a flatter band nearby can outweigh that state.", "The rest of the states lies in shells that aren't named, such as most elements' outer s, or in no orbital, as between the atoms. Most metals' empty p shells aren't projected on, so their neighbours' counts and shares take in part of that weight.", "These states are calculated without spin–orbit coupling, which would split Te 5p.", "The remaining notes are on the crystal's structure and ground state.", "Without spin–orbit coupling, a narrow gap in r²SCAN+rVV10 of a compound of Sb, Te, Hg or Tl can be too wide as well as too narrow.", "With spin–orbit coupling a gap in r²SCAN+rVV10 is usually too narrow, so it needn't be nearer the real one than the gap without."], "caution": "The crystal's structure or ground state is in some doubt; see the notes after the results.", "structure": {"cell": {"a": 5.906, "c": 6.006}, "sites": [["Zn", "1a", 0, 0, 0], ["Ga", "2f", 0.5, 0, 0.5], ["Te", "4n", 0.2679, 0.2679, 0.2324]], "relaxed_in": "r²SCAN+rVV10", "starting_structure": "a calculated one from the Alexandria database"}, "values": {"filled_shells": {"Zn 3d": {"electrons_per_atom": 10.0, "centre_eV": -6.91, "lower_mark_eV": -7.0, "upper_mark_eV": -6.7}, "Ga 4s": {"electrons_per_atom": 1.2, "centre_eV": -6.98, "lower_mark_eV": -11.8, "upper_mark_eV": -4.2}, "Ga 4p": {"electrons_per_atom": 1.9, "centre_eV": null, "lower_mark_eV": null, "upper_mark_eV": -1.5}, "Te 5s": {"electrons_per_atom": 1.7, "centre_eV": -10.95, "lower_mark_eV": -12.0, "upper_mark_eV": -6.4}, "Te 5p": {"electrons_per_atom": 4.4, "centre_eV": -2.41, "lower_mark_eV": -5.5, "upper_mark_eV": -0.6}}, "shares_within_0.3_eV_of_the_valence_band_top_percent": {"Te 5p": 90, "Ga 4p": 4, "Te 5s": 2, "Zn 3d": 1, "the rest": 3}, "shares_within_0.3_eV_of_the_conduction_band_bottom_percent": {"Te 5p": 45, "Ga 4s": 37, "Ga 4p": 5, "Te 5s": 4, "the rest": 8}, "shares_of_the_highest_filled_state_percent": {"Te 5p": 90, "Ga 4p": 4, "Te 5s": 2, "Zn 3d": 1, "the rest": 2}, "shares_of_the_lowest_empty_state_percent": {"Te 5p": 50, "Ga 4s": 39, "the rest": 10}}, "ground_state": {"method": "r²SCAN+rVV10", "program": "our DFT code", "energy_above_hull_meV_per_atom": 7, "magnetic_order": "none"}, "notes_on_the_results": {"notes": ["Part of Ga 4p lies far down, among the s bands, which pull its lower mark down to −11.2 eV, and can pull its centre too, which comes out at −4.69 eV, so neither is given as a value.", "The remaining notes are on the crystal's structure and ground state.", "The crystal lies 7 meV per atom above another structure of this formula, one from the Materials Project in space group I-4."]}, "run_times": {"this_property": ["Our DFT code, r²SCAN+rVV10 single point with density of states (7 atoms, 100 k-points, 900-point k-mesh for the density of states): 18 s on 16 vCPUs (AMD EPYC)."]}}